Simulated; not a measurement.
{"material": "ZrO2 with Ti on 18.8% of the cation sites, stress-free", "series": ["Fluorite oxides with 6 Ti on cation sites, in a cell of 32 formula units, stress-free: the host changes", "ZrO2 with 6 X on cation sites, in a cell of 32 formula units, stress-free: the element X changes", "ZrO2 with n Ti on cation sites, in a cell of 32 formula units, stress-free: the number n changes"], "method": "Plane-wave PAW DFT in our DFT code, with static nuclei, in a neutral periodic cell of 32 formula units, Zr26Ti6O64. Structures were searched with the learned potential PET-MAD, which also proposed the steps, and relaxed on r²SCAN+rVV10's forces at the k-point (¼, ¼, ¼). Values in r²SCAN, PBEsol and LDA are each relaxed again in that functional, on its own lattice, and HSE06's are single points on the r²SCAN+rVV10 structures. Energies, gaps and charges are taken on four k-points that include Γ, after a search for lower electronic states, which also tries spin in the main method, and in the others if the gap is narrow. A gap is between the last filled and the first empty level there, a defect's included. The smooth cutoff is centred at 570 eV, or 510 eV in HSE06. The cell's edges are free and its angles held. The polar phase's long axis is a, its polar and spacer layers alternate along b, and its polar axis is c. Space groups are those of the pure oxides. The starting state was tested for a plateau by relaxing its atoms further, towards 0.001 eV/Å, and then its cell if they moved, and any fall of over 0.5 meV per formula unit was kept. The reversed states and any minimum on a route weren't tested so. The cations are in one fixed quasi-random arrangement. Coordinations are Hoppe's effective ones, with their weighted bond lengths. The dopants' and vacancies' sites aren't searched again in the reversed state, so it can differ in energy. Uniform reversal is a climbing elastic band on which the rows of anions along c are held in step, as is the ions' net shift along a and b. The atoms are otherwise free. A barrier is its top over the starting state. That top wasn't tested for a second unstable direction, so a lower way may lie beside it. The polarisation is half the charge that a reversal moves along c, by Berry phases. Those phases, and the images' and the reversed state's energies, are at (¼, ¼, ¼). The steepest slope is the field along c at which the band's own path would run downhill throughout. Nothing is relaxed in a field, so it only estimates the intrinsic coercive field. Real films switch by nuclei and moving walls, at lower fields. The free path holds no atoms, and its barrier depends on the cell's size. It was searched with PET-MAD, on which its way between the saddles rests. The other methods have only the saddle that is highest in the main one.", "known_errors": ["The checks against measurements give mean differences, for r²SCAN+rVV10 unless another method is named. Our marks were set beforehand. A value's is in brackets, and changes between compositions or stresses have to be within 50% of their size, with 80% going the right way.", "The polarisation by the tetragonal route, against spontaneous ones inferred from Y-doped HfO2 films: 12% off on 3 values (mark 20%). This met our marks.", "That polarisation, against √3 times the remanent one of (111) HfO2 films with Ce, Y or Zr: 2.1 times as large on 5 values (mark 20%); the changes are 46% off; 2 of 2 go the right way. This missed our marks. A remanent value counts only the part of a film that is polar and switches.", "The steepest slope of a uniform reversal's energy against its polarisation, on the route where it's least, against the coercive fields along c of (111) HfO2 films with Ce, Y or Zr: 7.7 times as large on 5 values (mark 50%). This missed our marks. Films switch by nuclei and moving walls.", "Barriers have no measured values. Other dopants weren't checked, nor the effects of vacancies or strain.", "VASP's r²SCAN+rVV10 differs by 4% on 22 barriers (of 74 meV per formula unit on average).", "In undoped crystals, on 24 barriers (of 106 meV per formula unit on average), the differences from the RPA are 5% for r²SCAN+rVV10, 7% for r²SCAN, 5% for PBEsol, 9% for LDA and 12% for HSE06.", "The free path is searched twice, the second time harder, and the lower sound one is kept. ", "Our DFT code warns that the Berry phases' mesh is coarse, but 2×2×4 k-points changed 15 polarisations by 0.3% at most.", "Another quasi-random arrangement of the dopants changed 48 uniform barriers by 11% on average, and 37 meV per formula unit at most."], "doubts": ["Some of these results are doubtful; see the notes after them."], "starting_state": {"r²SCAN+rVV10": {"a_b_c_A": [5.267, 4.998, 5.042], "volume_per_cation_site_A3": 33.18, "by_element": {"Ti": {"coordination": 5.5, "bond_A": 1.986, "bader_charge_e": 2.35}, "Zr": {"coordination": 6.6, "bond_A": 2.134, "bader_charge_e": 2.69}, "O": {"coordination": 3.2, "bond_A": 2.1, "bader_charge_e": -1.31}}, "mean_anion_shifts_from_fluorite_A": {"tetragonal_along_a": 0.387, "polar_along_c": 0.25, "antipolar_along_c": 0.27}}, "gap_eV": {"r²SCAN+rVV10": 3.19, "HSE06": 4.43}}, "uniform_reversal": {"by the tetragonal structure": {"motion": "The threefold oxygens go back through their fluorite sites, and the same layers end polar.", "barrier_meV_per_formula_unit": {"r²SCAN+rVV10": 27.7, "r²SCAN": 25.2, "PBEsol": 31.2, "LDA": 35.0, "HSE06": 26.4}, "polarisation_uC_per_cm2": {"r²SCAN+rVV10": 48.8, "r²SCAN": 41.8, "PBEsol": 52.0, "LDA": 57.7}, "steepest_slope_as_a_field_there_and_back_MV_per_cm": {"r²SCAN+rVV10": [8.2, 7.6], "r²SCAN": [8.1, 6.1], "PBEsol": [8.5, 8.0], "LDA": [9.6]}, "reversed_state's_energy_meV_per_formula_unit": {"r²SCAN+rVV10": -1.2, "r²SCAN": 0.4, "PBEsol": -1.4, "LDA": -1.3}, "r²SCAN+rVV10": {"band": "It began as a straight one by the undistorted tetragonal structure, since a band by way of the relaxed tetragonal minimum was higher.", "anions'_mean_travel_against_the_cations_A": 0.514, "effective_charge_of_an_anion_over_that_travel_e": -1.97, "images": {"charge_switched_uC_per_cm2": [0.0, 8.0, 14.7, 21.7, 29.4, 39.2, 48.6, 57.8, 65.4, 75.0, 82.4, 89.4, 97.5], "energy_meV_per_formula_unit": [0.0, 4.9, 15.6, 25.1, 27.7, 25.4, 24.6, 25.6, 26.6, 23.3, 13.7, 3.4, -1.2], "largest_force_left_eV_per_A": 0.03}}, "top": {"r²SCAN+rVV10": {"a_b_c_A": [5.251, 5.038, 5.035], "volume_per_cation_site_A3": 33.3, "by_element": {"Ti": {"coordination": 4.8, "bond_A": 1.938, "bader_charge_e": 2.35}, "Zr": {"coordination": 6.2, "bond_A": 2.126, "bader_charge_e": 2.69}, "O": {"coordination": 2.9, "bond_A": 2.081, "bader_charge_e": -1.31}}, "mean_anion_shifts_from_fluorite_A": {"tetragonal_along_a": 0.348, "polar_along_c": 0.087, "antipolar_along_c": 0.1}}, "gap_eV": {"r²SCAN+rVV10": 3.36, "HSE06": 4.61}}}, "with the layers changing roles": {"motion": "The spacer layers turn polar as the polar ones turn into spacers. Halfway is the Pbcn structure, or the tetragonal one where the antipolar shift vanishes.", "barrier_meV_per_formula_unit": {"r²SCAN+rVV10": 42.3, "r²SCAN": 20.1, "PBEsol": 47.9, "HSE06": 3.5}, "HSE06_along_the_band": {"about": "The r²SCAN+rVV10 top is image 4, where the start is 0. HSE06 was run on each inner image whose r²SCAN+rVV10 energy over the start is positive and exceeds 80% of HSE06's at that top, and its highest counts as its top. Its own path wasn't relaxed.", "energy_by_image_meV_per_formula_unit": {"1": -3.8, "2": 0.5, "3": 3.5, "4": -3.3, "5": -9.1, "6": -13.3, "7": -9.4, "8": -4.6, "9": -2.9, "10": -8.6}}, "another_way": "In r²SCAN+rVV10 this band keeps an antipolar shift halfway, as the Pbcn structure does. A second band to the same state, begun by the tetragonal structure, has a barrier of 27.2 meV per formula unit. So this route's other values aren't for the lowest way to that state.", "polarisation_uC_per_cm2": {"r²SCAN+rVV10": 44.8, "r²SCAN": 39.4, "PBEsol": 47.7, "LDA": 57.0}, "steepest_slope_as_a_field_there_and_back_MV_per_cm": {"r²SCAN+rVV10": [7.8, 11.1], "r²SCAN": [5.1, 8.1], "PBEsol": [8.1, 11.5]}, "reversed_state's_energy_meV_per_formula_unit": {"r²SCAN+rVV10": -10.7, "r²SCAN": -12.9, "PBEsol": -8.6, "LDA": -3.1}, "no_field": "In LDA the band takes another way, or is too irregular for one.", "antipolar_shift_near_halfway_A": {"r²SCAN+rVV10": 0.35, "r²SCAN": 0.34, "PBEsol": 0.34, "LDA": 0.02}, "r²SCAN+rVV10": {"anions'_mean_travel_against_the_cations_A": 0.474, "effective_charge_of_an_anion_over_that_travel_e": -1.96, "images": {"charge_switched_uC_per_cm2": [0.0, 9.9, 20.8, 31.7, 42.5, 45.6, 49.2, 52.8, 58.1, 64.5, 72.5, 81.2, 89.5], "energy_meV_per_formula_unit": [0.0, 5.6, 20.8, 36.5, 42.5, 42.2, 41.7, 41.3, 39.6, 32.3, 16.1, -2.7, -10.7], "largest_force_left_eV_per_A": 0.04}}, "top": {"r²SCAN+rVV10": {"a_b_c_A": [5.541, 4.963, 5.105], "volume_per_cation_site_A3": 35.1, "by_element": {"Ti": {"coordination": 5.4, "bond_A": 1.958, "bader_charge_e": 2.37}, "Zr": {"coordination": 5.7, "bond_A": 2.09, "bader_charge_e": 2.7}, "O": {"coordination": 2.8, "bond_A": 2.059, "bader_charge_e": -1.32}}, "mean_anion_shifts_from_fluorite_A": {"tetragonal_along_a": 0.516, "polar_along_c": 0.029, "antipolar_along_c": 0.318}}, "gap_eV": {"r²SCAN+rVV10": 3.67, "HSE06": 4.93}}}, "across the cation planes": {"motion": "The threefold oxygens go on through a plane of cations, by the Pbcm structure. That moves charge the opposite way to the other two routes.", "barrier_meV_per_formula_unit": {"r²SCAN+rVV10": 91.1, "r²SCAN": 108.1, "PBEsol": 91.3, "LDA": 85.3, "HSE06": 125.0}, "polarisation_uC_per_cm2": {"r²SCAN+rVV10": 73.0, "r²SCAN": 78.5, "PBEsol": 70.6, "LDA": 67.4}, "steepest_slope_as_a_field_there_and_back_MV_per_cm": {"r²SCAN+rVV10": [10.7, 10.8], "r²SCAN": [11.3, 11.6], "PBEsol": [11.5, 11.6], "LDA": [12.1, 11.7]}, "reversed_state's_energy_meV_per_formula_unit": {"r²SCAN+rVV10": -1.2, "r²SCAN": 0.4, "PBEsol": -1.5, "LDA": -1.4}, "r²SCAN+rVV10": {"anions'_mean_travel_against_the_cations_A": 0.746, "effective_charge_of_an_anion_over_that_travel_e": -2.02, "images": {"charge_switched_uC_per_cm2": [0.0, 10.4, 22.7, 36.9, 53.2, 71.7, 92.9, 110.8, 125.1, 136.6, 145.9], "energy_meV_per_formula_unit": [0.0, 5.5, 25.8, 56.5, 81.1, 91.1, 80.5, 54.2, 22.8, 3.9, -1.2], "largest_force_left_eV_per_A": 0.03}}, "top": {"r²SCAN+rVV10": {"a_b_c_A": [5.23, 4.921, 5.002], "volume_per_cation_site_A3": 32.19, "by_element": {"Ti": {"coordination": 5.5, "bond_A": 1.973, "bader_charge_e": 2.34}, "Zr": {"coordination": 6.3, "bond_A": 2.132, "bader_charge_e": 2.67}, "O": {"coordination": 3.0, "bond_A": 2.083, "bader_charge_e": -1.31}}, "mean_anion_shifts_from_fluorite_A": {"tetragonal_along_a": 0.363, "polar_along_c": 0.611, "antipolar_along_c": 0.611}}, "gap_eV": {"r²SCAN+rVV10": 3.29, "HSE06": 4.51}}}}, "easiest_uniform_route": {"r²SCAN+rVV10": "with the layers changing roles or by the tetragonal structure (within 2 meV)", "r²SCAN": "with the layers changing roles", "note": "r²SCAN+rVV10 counts the second band with the layers changing roles. The other methods have only the first bands."}, "lowest_free_path_found": {"search": "PET-MAD relaxed 14 paths, towards 3 reversed states. The one that was kept, by its r²SCAN+rVV10 top, began as the route with the layers changing roles, taken as a moving front. It has 2 high summits in PET-MAD, of which r²SCAN+rVV10 refined 2. No path began from the second, lower band with the layers changing roles, which might have led to a lower one.", "barrier_meV_per_formula_unit": {"r²SCAN+rVV10": 15.3}, "r²SCAN+rVV10": {"barrier_eV_per_cell": 0.49, "barrier_over_the_lowest_uniform_one": 0.56, "rows_of_oxygen_at_the_top": {"under a fifth of the way": 8, "on their way": 6, "over four fifths of the way": 2}}, "top": {"r²SCAN+rVV10": {"a_b_c_A": [5.262, 5.035, 5.054], "volume_per_cation_site_A3": 33.48, "by_element": {"Ti": {"coordination": 5.1, "bond_A": 1.943, "bader_charge_e": 2.35}, "Zr": {"coordination": 6.3, "bond_A": 2.128, "bader_charge_e": 2.69}, "O": {"coordination": 2.9, "bond_A": 2.083, "bader_charge_e": -1.31}}, "mean_anion_shifts_from_fluorite_A": {"tetragonal_along_a": 0.374, "polar_along_c": 0.116, "antipolar_along_c": 0.142}}, "gap_eV": {"r²SCAN+rVV10": 3.42, "HSE06": 4.66}}}, "changes": {"from": "ZrO2, stress-free", "the barrier to uniform reversal by the tetragonal structure, in meV per formula unit": {"r²SCAN+rVV10": -14.5, "r²SCAN": -15.6, "PBEsol": -10.3, "LDA": -4.0, "HSE06": -14.7, "methods_agree_on_the_sign": "yes"}, "the barrier to uniform reversal with the layers changing roles, in meV per formula unit": {"r²SCAN+rVV10": -66.8, "r²SCAN": -59.1, "PBEsol": -60.1, "HSE06": -56.0, "methods_agree_on_the_sign": "yes among these, but there is no value in LDA", "note": "The other case's record lists a doubt on this."}, "the barrier to uniform reversal across the cation planes, in meV per formula unit": {"r²SCAN+rVV10": -38.0, "r²SCAN": -34.3, "PBEsol": -43.5, "LDA": -45.4, "HSE06": -38.8, "methods_agree_on_the_sign": "yes"}, "the barrier on the lowest free path found, in meV per formula unit": {"r²SCAN+rVV10": -26.9, "methods_agree_on_the_sign": "yes among these, but there is no value in r²SCAN, PBEsol and LDA", "note": "The two paths lead to different reversed states, by different routes, which the methods can rank differently. The two paths differ in kind, as only one has its rows in step at its top."}, "the polarisation that reverses by the tetragonal structure, in μC/cm²": {"r²SCAN+rVV10": -4.9, "r²SCAN": -9.9, "PBEsol": -2.5, "LDA": 1.3, "methods_agree_on_the_sign": "no"}, "the polarisation that reverses across the cation planes, in μC/cm²": {"r²SCAN+rVV10": 6.5, "r²SCAN": 10.7, "PBEsol": 4.4, "LDA": 1.3, "methods_agree_on_the_sign": "yes"}}, "r²SCAN+rVV10_structure_at_the_top_by_the_tetragonal_structure": {"cell_A": [[10.503, 0.0, 0.0], [0.0, 10.075, 0.0], [0.0, 0.0, 10.07]], "fractional_positions": {"Ti": "0.0172 0.9986 0.0082; 0.2315 0.5055 0.2608; 0.4914 0.2586 0.2683; 0.5221 0.4994 0.5133; 0.4881 0.7440 0.7473; 0.7497 0.4980 0.2591", "Zr": "0.0022 0.0035 0.5107; 0.9958 0.2415 0.2535; 0.9929 0.2485 0.7679; 0.0104 0.5072 0.0096; 0.0046 0.4981 0.5133; 0.9939 0.7490 0.2573; 0.9932 0.7524 0.7627; 0.2450 0.0056 0.2641; 0.2467 0.9952 0.7599; 0.2631 0.2525 0.0156; 0.2529 0.2480 0.5132; 0.2461 0.4976 0.7587; 0.2666 0.7471 0.0063; 0.2502 0.7405 0.5036; 0.5058 0.9994 0.0149; 0.5091 0.0111 0.5027; 0.4916 0.2447 0.7572; 0.5034 0.5058 0.0111; 0.4911 0.7483 0.2691; 0.7492 0.9971 0.2575; 0.7444 0.0067 0.7651; 0.7473 0.2487 0.0126; 0.7593 0.2535 0.5081; 0.7460 0.5066 0.7644; 0.7472 0.7469 0.0172; 0.7525 0.7438 0.5095", "O": "0.1556 0.1397 0.1407; 0.1029 0.1313 0.3866; 0.1484 0.1264 0.6365; 0.0951 0.1231 0.8911; 0.0851 0.3941 0.1594; 0.1750 0.3944 0.4005; 0.0939 0.3787 0.6492; 0.1563 0.3800 0.9012; 0.1559 0.6356 0.1414; 0.0923 0.6295 0.3875; 0.1492 0.6248 0.6355; 0.1054 0.6338 0.8859; 0.0863 0.8965 0.1495; 0.1535 0.8823 0.3973; 0.0888 0.8847 0.6514; 0.1626 0.8864 0.9071; 0.4102 0.1462 0.1410; 0.3551 0.1261 0.3877; 0.3962 0.1062 0.6400; 0.3490 0.1136 0.8930; 0.3326 0.3947 0.1566; 0.4345 0.3706 0.4117; 0.3387 0.3524 0.6589; 0.4099 0.3616 0.9040; 0.4099 0.6437 0.1238; 0.3361 0.6199 0.3662; 0.4097 0.6054 0.6281; 0.3526 0.6108 0.8848; 0.3462 0.8898 0.1378; 0.3997 0.8710 0.4024; 0.3318 0.8394 0.6622; 0.4209 0.8558 0.8916; 0.6568 0.1118 0.1276; 0.6001 0.1510 0.3787; 0.6458 0.1259 0.6307; 0.5969 0.1375 0.8879; 0.5812 0.3665 0.1576; 0.6789 0.4090 0.4049; 0.5919 0.3821 0.6444; 0.6564 0.3959 0.9074; 0.6549 0.6082 0.1425; 0.5886 0.6381 0.4023; 0.6500 0.6260 0.6379; 0.5945 0.6451 0.8845; 0.5946 0.8693 0.1506; 0.6541 0.8927 0.4057; 0.5764 0.8744 0.6574; 0.6694 0.9008 0.9157; 0.9083 0.1100 0.1256; 0.8515 0.1159 0.3849; 0.8979 0.1241 0.6358; 0.8432 0.1388 0.8779; 0.8309 0.3617 0.1658; 0.9225 0.3516 0.4089; 0.8433 0.3722 0.6514; 0.9047 0.3774 0.9033; 0.9008 0.6181 0.1310; 0.8412 0.6133 0.3743; 0.8993 0.6268 0.6295; 0.8504 0.6359 0.8806; 0.8391 0.8542 0.1590; 0.9055 0.8604 0.4050; 0.8347 0.8667 0.6550; 0.9185 0.8857 0.9067"}}, "notes_on_the_results": {"doubts": ["In LDA the band with the layers changing roles settled on another way than in r²SCAN+rVV10, so its top (34.5 meV per formula unit) isn't counted as this route's barrier.", "On the free path HSE06 has only a point at the r²SCAN+rVV10 top, and is much lower there. Its own top may lie elsewhere on that path and be higher.", "r²SCAN+rVV10 found no saddle near the free path's top, which was only relaxed across PET-MAD's path, and wasn't relaxed in other functionals.", "The free path's top lies at 0.80 eV a cell in PET-MAD and 0.49 in r²SCAN+rVV10, where an atom has moved 0.72 Å from the path. So the search is a poor guide here, and it wasn't tested that this saddle still joins the two states."]}, "run_times": ["tighter r²SCAN+rVV10 relaxations of the phases in our DFT code, 12 runs (96 atoms): 39 to 118 s each on 8 vCPUs (AMD EPYC, Intel Xeon).", "one route's r²SCAN+rVV10 relaxations and elastic bands in our DFT code, with starts and steps from PET-MAD, 4 runs (96 atoms): 809 to 1,438 s each on 4 vCPUs (AMD EPYC).", "a search for paths with PET-MAD, and its r²SCAN+rVV10 saddles in our DFT code (96 atoms): 1,570 s on 8 vCPUs (AMD EPYC).", "a search for paths with PET-MAD, and its r²SCAN+rVV10 saddles in our DFT code (96 atoms): 1,043 s on 16 vCPUs (AMD EPYC).", "r²SCAN+rVV10 single points in our DFT code, with a search for lower electronic states and Bader charges (96 atoms): 850 s on 16 vCPUs (Intel Xeon).", "the phases, bands and saddle relaxed again in r²SCAN, in our DFT code, with steps from PET-MAD (96 atoms): 1,204 s on 8 vCPUs (AMD EPYC).", "tighter r²SCAN relaxations of the phases in our DFT code (96 atoms): 179 s on 8 vCPUs (AMD EPYC).", "r²SCAN single points in our DFT code, with a search for lower electronic states (96 atoms): 179 s on 16 vCPUs (AMD EPYC).", "the phases, bands and saddle relaxed again in PBEsol, in our DFT code, with steps from PET-MAD (96 atoms): 894 s on 8 vCPUs (AMD EPYC).", "tighter PBEsol relaxations of the phases in our DFT code (96 atoms): 165 s on 8 vCPUs (AMD EPYC).", "PBEsol single points in our DFT code, with a search for lower electronic states (96 atoms): 49 s on 16 vCPUs (AMD EPYC).", "the phases, bands and saddle relaxed again in LDA, in our DFT code, with steps from PET-MAD (96 atoms): 1,601 s on 8 vCPUs (AMD EPYC).", "tighter LDA relaxations of the phases in our DFT code (96 atoms): 156 s on 8 vCPUs (AMD EPYC).", "LDA single points in our DFT code, with a search for lower electronic states (96 atoms): 45 s on 16 vCPUs (AMD EPYC).", "HSE06 single points in our DFT code, with a search for lower electronic states (96 atoms): 53 s on one H200.", "r²SCAN+rVV10 single points in our DFT code, with a search for lower electronic states and Berry phases (96 atoms): 1,141 s on 16 vCPUs (AMD EPYC).", "r²SCAN single points in our DFT code, with a search for lower electronic states and Berry phases (96 atoms): 777 s on 16 vCPUs (AMD EPYC).", "PBEsol single points in our DFT code, with a search for lower electronic states and Berry phases (96 atoms): 157 s on 16 vCPUs (AMD EPYC).", "LDA single points in our DFT code, with a search for lower electronic states and Berry phases (96 atoms): 163 s on 16 vCPUs (AMD EPYC).", "r²SCAN+rVV10 single points in our DFT code, with a search for lower electronic states, 2 runs (96 atoms): 125 to 153 s each on 8 vCPUs (AMD EPYC).", "one route's r²SCAN+rVV10 relaxations and elastic bands in our DFT code, with starts and steps from PET-MAD (96 atoms): 590 s on 8 vCPUs (AMD EPYC).", "r²SCAN+rVV10 single points in our DFT code, with a search for lower electronic states (96 atoms): 628 s on 16 vCPUs (Intel Xeon).", "HSE06 single points in our DFT code, with a search for lower electronic states (96 atoms): 76 s on one H100."]}